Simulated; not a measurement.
{"formula": "Y4TiSi2O9F6", "space_group": "Cmcm", "property": "spin–orbit splittings at the band edges", "method": {"name": "r²SCAN with spin–orbit coupling", "program": "dft", "known_error": "In our tests on 11 semiconductors with no atom heavier than tellurium, r²SCAN's split-off energies were typically 5% under the measured ones (in Carrier and Wei, arXiv:cond-mat/0403409), while its gaps are usually too narrow, and its spin splittings have had only one test against measurement (Sakano et al., arXiv:1205.3005)."}, "notes": ["The bands, and so the gap, were made self-consistent with spin–orbit coupling, with no atom moved.", "The crystal has an inversion, which with time reversal keeps every level twofold, so no band's spins are split.", "The remaining notes are on the crystal's structure and ground state.", "In a wide-gap oxide of Ti, V, Nb, Ta, Mo or W, the gap in r²SCAN is typically 0 to 15% below the measured edge of absorption, by our tests."], "values": {"r²SCAN_gap_without_the_coupling_eV": 3.29, "r²SCAN_gap_with_the_coupling_eV": 3.29, "valence_top_at": "Γ", "conduction_bottom_at": "Γ", "valence_spin_splitting_meV": 0, "valence_spin_splitting_coefficient_α_eV_Å": 0, "conduction_spin_splitting_meV": 0, "conduction_spin_splitting_coefficient_α_eV_Å": 0}, "structure": {"cell": {"a": 14.89, "b": 10.583, "c": 7.05}, "sites": [["Y", "8g", 0.1301, 0.2071, 0.25], ["Y", "8g", 0.1462, 0.5645, 0.25], ["Ti", "4a", 0, 0, 0], ["Si", "8g", 0.157, 0.8797, 0.25], ["O", "4c", 0, 0.0631, 0.25], ["O", "8g", 0.2086, 0.0147, 0.25], ["O", "8g", 0.2189, 0.7533, 0.25], ["O", "16h", 0.0942, 0.1268, 0.5573], ["F", "4c", 0, 0.3042, 0.25], ["F", "4c", 0, 0.5898, 0.25], ["F", "16h", 0.1417, 0.3873, 0.0618]], "relaxed_in": "r²SCAN", "starting_structure": "a calculated one from the Materials Project"}, "ground_state": {"method": "r²SCAN", "program": "dft", "energy_above_hull_meV_per_atom": 0, "magnetic_order": "none"}, "notes_on_the_results": {"notes": ["Without the coupling, neither edge is a threefold level that lies clear of the other bands, so no split-off energy is given."]}, "run_times": {"this_property": ["r²SCAN+SOC single point with band energies (44 atoms, 24 k-points, with a search for the band edges over many further k-points): 35 s on 16 vCPUs (AMD EPYC)."]}}